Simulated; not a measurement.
{"formula": "KBeScSe3", "space_group": "Cmcm", "property": "spin–orbit splittings at the band edges", "method": {"name": "r²SCAN with spin–orbit coupling", "program": "dft", "known_error": "In our tests on 11 semiconductors with no atom heavier than tellurium, r²SCAN's split-off energies were typically 5% under the measured ones (in Carrier and Wei, arXiv:cond-mat/0403409), while its gaps are usually too narrow, and its spin splittings have had only one test against measurement (Sakano et al., arXiv:1205.3005)."}, "notes": ["The bands, and so the gap, were made self-consistent with spin–orbit coupling, with no atom moved.", "The crystal has an inversion, which with time reversal keeps every level twofold, so no band's spins are split.", "Coordinates of k are in the reciprocal axes of the conventional cell.", "The remaining notes are on the crystal's structure and ground state.", "The gap in r²SCAN is typically 20 to 30% too narrow, by our tests."], "values": {"r²SCAN_gap_without_the_coupling_eV": 1.93, "r²SCAN_gap_with_the_coupling_eV": 1.86, "valence_top_at": "Γ", "conduction_bottom_at": "zone-boundary point k = (0, 1, 0)", "valence_spin_splitting_meV": 0, "valence_spin_splitting_coefficient_α_eV_Å": 0, "conduction_spin_splitting_meV": 0, "conduction_spin_splitting_coefficient_α_eV_Å": 0}, "structure": {"cell": {"a": 3.854, "b": 14.614, "c": 10.312}, "sites": [["K", "4c", 0, 0.2567, 0.25], ["Be", "4c", 0, 0.5367, 0.25], ["Sc", "4a", 0, 0, 0], ["Se", "4c", 0, 0.9426, 0.25], ["Se", "8f", 0, 0.3807, 0.5692]], "relaxed_in": "r²SCAN", "starting_structure": "a calculated one from the Open Quantum Materials Database"}, "ground_state": {"method": "r²SCAN", "program": "dft", "energy_above_hull_meV_per_atom": 6, "magnetic_order": "none"}, "notes_on_the_results": {"notes": ["Without the coupling, neither edge is a threefold level that lies clear of the other bands, so no split-off energy is given."]}, "run_times": {"this_property": ["r²SCAN+SOC single point with band energies (12 atoms, 48 k-points, with a search for the band edges over many further k-points): 10 s on 16 vCPUs (AMD EPYC)."]}}